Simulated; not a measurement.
{"material": "amorphous Ca₀.₇Nb₀.₃O₁.₄₅ on InGaP₂", "family": "amorphous insulators on silicon, germanium and other cubic channels", "design": {"channel": "InGaP2", "host": "Ca", "guest": "Nb", "share": 0.3, "nitrogen": 0}, "what": "one periodic stack of amorphous Ca₀.₇Nb₀.₃O₁.₄₅ and InGaP₂(001), with two interfaces", "formula": "Ca38Ga24In24Nb16O90P40", "method": "A stack is periodic, with two abrupt interfaces on InGaP₂(001), and has no native oxide, interlayer, hydrogen or fixed charge. Both of the channel's faces end in Ga and In. The insulator has just enough extra anions to take the electrons of the faces' cut bonds. The channel is an unstrained, ordered cell of eight atoms, and not a random alloy. The insulator was melted and quenched between the faces by the learned potential PET-MAD, with every mass set to 25 u, under restraints that keep the channel whole, its back bonds free of anions, the anions apart and the film unpolarised. Then r²SCAN relaxed it for up to about eight steps at one k-point, with the channel's inner planes held, and lined up the two sides by the potentials at their atoms. The insulator's edges are medians over 6 cells of the glass alone, which PET-MAD quenched and r²SCAN relaxed. They are from PBE0 with 1/ε∞ of exact exchange, in one snapshot of PET-MAD's zero-point and 300 K vibrations. The channel's edges are HSE06's at r²SCAN's lattice, with the valence edge raised as spin–orbit coupling raises r²SCAN's. The code is our DFT code, but for the channel's lattice and spin–orbit shift and the glass's ε∞, which are VASP's.", "check_against_measurements": {"summary": "This method failed its check, against internal photoemission from one group on 12 channels and photoemission from seven groups on silicon. Between channels, a change in the insulator's conduction edge over the channel's valence edge was 0.68 eV off (root mean square), where 0.5 was allowed and predicting no change gives 0.70. A change of insulator was 0.69 eV off for electrons, against 0.64, and 0.87 for holes, against 0.92. Without silica, both were about twice as far off as predicting no change. Against internal photoemission, the conduction edges of insulators other than silica lay 0.5 eV too low on silicon, on average, and 0.5 eV too high on germanium. Barriers for holes were 0.7 eV too high on average, and Al₂O₃'s and HfO₂'s on silicon 0.9 to 2.3 eV too high. Nine of the alloy channels weren't compared, SiGe among them. The channel's gap, which the barrier for electrons subtracts, is unchecked, as are the density, the permittivity and the bonds.", "properties": {}}, "caveats": ["The potential feels no long-range field, and it sets where the ions near the interface end up, and so the interface's dipole. Melting eight pairs again in r²SCAN moved their mean barriers by up to 0.7 eV, and the standard errors leave that out.", "A stack has a gap if r²SCAN gives it over 0.3 eV at its one k-point. The others are averaged in, and the mean is unsound if they are the majority.", "By our own rule, a cell is partly crystallised if its cations' strongest Bragg peak is over half a perfect crystal's. Glassy ones have 0.15 to 0.4 of it, and some lie between.", "The hybrid's gaps of these glasses can miss those of real films by about 2 eV either way. Silica's is 9.9 eV against a measured 8.9 (Afanas'ev and Stesmans, 2000)."], "this_stack": {"electron_barrier_ev": 1.692, "hole_barrier_ev": 2.472, "r2scan_gap_at_one_k_point_ev": 1.76}, "mean_of_all_stacks": {"electron_barrier_ev": 1.477, "hole_barrier_ev": 2.686, "percent_with_a_gap": 100.0}, "partly_crystallised": false, "strongest_bragg_peak_of_the_cations": 0.408, "mean_atom_of_the_channel_faces": {"bonds_to_insulator_anions": 2.188, "bonds_to_insulator_cations": 0.0, "bonds_along_the_face": 0.0, "share_with_under_four_bonds": 0.188}, "largest_force_left_ev_angstrom": 0.285, "quench_ps": 14.1, "structure_from_learned_potential": {"lattice_angstrom": [[11.355, 0.0, 0.0], [0.0, 11.355, 0.0], [0.0, 0.0, 35.665]], "sites_fractional": [["Ga", 0.0007, 0.9943, 0.393], ["In", 0.1767, 0.2362, 0.41], ["Ga", 0.0086, 0.5088, 0.3914], ["In", 0.2349, 0.7215, 0.4044], ["Ga", 0.5171, 0.0138, 0.3868], ["In", 0.8186, 0.2831, 0.4041], ["Ga", 0.5386, 0.5303, 0.3848], ["In", 0.7466, 0.7444, 0.4028], ["P", 0.1167, 0.3686, 0.3561], ["P", 0.3729, 0.1402, 0.3652], ["P", 0.1202, 0.8611, 0.3595], ["P", 0.3828, 0.6279, 0.3574], ["P", 0.6309, 0.3623, 0.3634], ["P", 0.8925, 0.134, 0.356], ["P", 0.6185, 0.867, 0.3561], ["P", 0.8824, 0.6354, 0.3583], ["Ga", 0.0024, 0.2512, 0.3157], ["In", 0.2522, 0.0011, 0.3212], ["Ga", 0.001, 0.7524, 0.318], ["In", 0.252, 0.4982, 0.318], ["Ga", 0.4992, 0.2495, 0.3206], ["In", 0.7534, 0.0039, 0.3184], ["Ga", 0.498, 0.751, 0.3167], ["In", 0.7517, 0.4994, 0.3191], ["P", 0.1144, 0.125, 0.2786], ["P", 0.3856, 0.375, 0.2786], ["P", 0.1144, 0.625, 0.2786], ["P", 0.3856, 0.875, 0.2786], ["P", 0.6144, 0.125, 0.2786], ["P", 0.8856, 0.375, 0.2786], ["P", 0.6144, 0.625, 0.2786], ["P", 0.8856, 0.875, 0.2786], ["Ga", 0.0, 0.0, 0.2388], ["In", 0.25, 0.25, 0.2388], ["Ga", 0.0, 0.5, 0.2388], ["In", 0.25, 0.75, 0.2388], ["Ga", 0.5, 0.0, 0.2388], ["In", 0.75, 0.25, 0.2388], ["Ga", 0.5, 0.5, 0.2388], ["In", 0.75, 0.75, 0.2388], ["P", 0.1144, 0.375, 0.199], ["P", 0.3856, 0.125, 0.199], ["P", 0.1144, 0.875, 0.199], ["P", 0.3856, 0.625, 0.199], ["P", 0.6144, 0.375, 0.199], ["P", 0.8856, 0.125, 0.199], ["P", 0.6144, 0.875, 0.199], ["P", 0.8856, 0.625, 0.199], ["Ga", 0.0, 0.25, 0.1592], ["In", 0.25, 0.0, 0.1592], ["Ga", 0.0, 0.75, 0.1592], ["In", 0.25, 0.5, 0.1592], ["Ga", 0.5, 0.25, 0.1592], ["In", 0.75, 0.0, 0.1592], ["Ga", 0.5, 0.75, 0.1592], ["In", 0.75, 0.5, 0.1592], ["P", 0.1144, 0.125, 0.1194], ["P", 0.3856, 0.375, 0.1194], ["P", 0.1144, 0.625, 0.1194], ["P", 0.3856, 0.875, 0.1194], ["P", 0.6144, 0.125, 0.1194], ["P", 0.8856, 0.375, 0.1194], ["P", 0.6144, 0.625, 0.1194], ["P", 0.8856, 0.875, 0.1194], ["Ga", 0.9978, 0.0014, 0.0783], ["In", 0.2511, 0.2506, 0.0776], ["Ga", 0.0078, 0.4997, 0.0792], ["In", 0.2509, 0.7471, 0.0766], ["Ga", 0.5019, 0.9999, 0.0776], ["In", 0.752, 0.2467, 0.0788], ["Ga", 0.4984, 0.5045, 0.0785], ["In", 0.7449, 0.7564, 0.0786], ["P", 0.1286, 0.3863, 0.0354], ["P", 0.3886, 0.1275, 0.0373], ["P", 0.1188, 0.8857, 0.0381], ["P", 0.3845, 0.6163, 0.0341], ["P", 0.6243, 0.3866, 0.0395], ["P", 0.8772, 0.1185, 0.0362], ["P", 0.6211, 0.8842, 0.0358], ["P", 0.8924, 0.6319, 0.0421], ["Ga", 0.9979, 0.2556, 0.0051], ["In", 0.2736, 0.9845, 0.9934], ["Ga", 0.9826, 0.7737, 0.0018], ["In", 0.2777, 0.4802, 0.9827], ["Ga", 0.5103, 0.2603, 0.0016], ["In", 0.7289, 0.0227, 0.9853], ["Ga", 0.4962, 0.7574, 0.9989], ["In", 0.7904, 0.4851, 0.0029], ["Ca", 0.9693, 0.4929, 0.9308], ["O", 0.9843, 0.166, 0.7955], ["O", 0.1433, 0.827, 0.8159], ["O", 0.3191, 0.1892, 0.6642], ["Nb", 0.004, 0.2972, 0.7574], ["Ca", 0.2456, 0.9317, 0.4795], ["O", 0.2924, 0.7992, 0.8872], ["O", 0.8786, 0.8682, 0.9751], ["Ca", 0.7907, 0.2803, 0.6805], ["O", 0.0989, 0.1325, 0.8941], ["Ca", 0.6327, 0.0361, 0.7205], ["O", 0.0792, 0.1715, 0.7298], ["Ca", 0.7512, 0.7528, 0.9418], ["O", 0.8844, 0.3803, 0.8815], ["O", 0.3935, 0.628, 0.7402], ["O", 0.1714, 0.3716, 0.935], ["O", 0.7778, 0.1261, 0.8554], ["O", 0.8222, 0.0879, 0.9289], ["O", 0.3316, 0.62, 0.5836], ["O", 0.9143, 0.4232, 0.4239], ["Ca", 0.7681, 0.7954, 0.5173], ["Nb", 0.1889, 0.2053, 0.93], ["Ca", 0.9651, 0.2187, 0.8559], ["Ca", 0.7723, 0.2883, 0.9308], ["Nb", 0.1196, 0.8132, 0.6801], ["O", 0.6278, 0.4003, 0.6544], ["O", 0.3157, 0.1096, 0.945], ["O", 0.4571, 0.8906, 0.5986], ["O", 0.6758, 0.6815, 0.7422], ["O", 0.0835, 0.1474, 0.541], ["O", 0.26, 0.8351, 0.6559], ["O", 0.7846, 0.8671, 0.8766], ["O", 0.1208, 0.5855, 0.4206], ["O", 0.1066, 0.651, 0.6906], ["O", 0.5383, 0.8804, 0.6987], ["Ca", 0.2732, 0.8153, 0.5901], ["O", 0.4213, 0.3908, 0.7326], ["O", 0.1439, 0.3815, 0.7628], ["Ca", 0.5394, 0.537, 0.7038], ["O", 0.3203, 0.2505, 0.8824], ["Nb", 0.1995, 0.2796, 0.6398], ["O", 0.1903, 0.3805, 0.6824], ["O", 0.0729, 0.1844, 0.6391], ["O", 0.8993, 0.9133, 0.7925], ["O", 0.11, 0.9147, 0.7203], ["O", 0.0734, 0.6028, 0.8843], ["Ca", 0.4669, 0.8674, 0.9212], ["O", 0.5574, 0.6995, 0.9531], ["O", 0.0838, 0.6832, 0.5828], ["Nb", 0.6974, 0.0223, 0.6217], ["O", 0.0495, 0.9312, 0.4903], ["Ca", 0.7773, 0.5024, 0.7614], ["O", 0.9634, 0.69, 0.5014], ["O", 0.7354, 0.6052, 0.5862], ["O", 0.1445, 0.434, 0.6129], ["O", 0.6537, 0.9326, 0.9378], ["O", 0.9328, 0.8713, 0.5599], ["Ca", 0.953, 0.7977, 0.8419], ["O", 0.5983, 0.6281, 0.6505], ["O", 0.1074, 0.0705, 0.4239], ["Nb", 0.7897, 0.8071, 0.7672], ["O", 0.1245, 0.2966, 0.4601], ["Ca", 0.5537, 0.7145, 0.5918], ["O", 0.8404, 0.6251, 0.6588], ["O", 0.5977, 0.0415, 0.4299], ["O", 0.3408, 0.8021, 0.443], ["Nb", 0.7501, 0.9996, 0.45], ["O", 0.1703, 0.8754, 0.9532], ["Ca", 0.9548, 0.0398, 0.6951], ["Ca", 0.2375, 0.4934, 0.8858], ["Ca", 0.4201, 0.5196, 0.7916], ["O", 0.1363, 0.354, 0.8424], ["O", 0.2114, 0.8041, 0.527], ["Ca", 0.0135, 0.1361, 0.4806], ["O", 0.6659, 0.0657, 0.5743], ["O", 0.7654, 0.5406, 0.9476], ["O", 0.6153, 0.1894, 0.7965], ["Ca", 0.4964, 0.7895, 0.7511], ["Nb", 0.2327, 0.1224, 0.5589], ["O", 0.7587, 0.9904, 0.4998], ["Ca", 0.0008, 0.987, 0.9378], ["Nb", 0.2649, 0.2545, 0.8326], ["O", 0.8687, 0.9278, 0.4162], ["O", 0.617, 0.1821, 0.9696], ["O", 0.9018, 0.3547, 0.9764], ["O", 0.2999, 0.609, 0.8325], ["Nb", 0.733, 0.523, 0.6322], ["O", 0.2822, 0.2484, 0.5897], ["O", 0.1957, 0.0022, 0.5907], ["O", 0.427, 0.3648, 0.9676], ["Nb", 0.5483, 0.3019, 0.7615], ["Ca", 0.5676, 0.5008, 0.9405], ["Ca", 0.6967, 0.3308, 0.8431], ["O", 0.3362, 0.0583, 0.5228], ["O", 0.9247, 0.3843, 0.7184], ["Ca", 0.9815, 0.4912, 0.8371], ["Ca", 0.4181, 0.9618, 0.6566], ["Ca", 0.5006, 0.2632, 0.6731], ["O", 0.4816, 0.1671, 0.7331], ["O", 0.6074, 0.3491, 0.8991], ["Ca", 0.4861, 0.2055, 0.918], ["O", 0.8588, 0.6743, 0.7954], ["O", 0.6012, 0.4367, 0.7943], ["Ca", 0.5188, 0.9697, 0.5455], ["Ca", 0.0932, 0.0024, 0.7797], ["O", 0.6064, 0.6215, 0.4192], ["O", 0.8282, 0.1534, 0.4463], ["O", 0.8898, 0.3766, 0.795], ["O", 0.0314, 0.6729, 0.9614], ["Nb", 0.7223, 0.0085, 0.8913], ["O", 0.086, 0.1608, 0.9701], ["Nb", 0.1852, 0.552, 0.5768], ["O", 0.1653, 0.498, 0.5295], ["O", 0.8399, 0.0877, 0.6371], ["Ca", 0.8971, 0.7452, 0.6092], ["O", 0.2611, 0.606, 0.9375], ["O", 0.6566, 0.9152, 0.7779], ["O", 0.3825, 0.3236, 0.8046], ["O", 0.2493, 0.113, 0.808], ["O", 0.5896, 0.093, 0.6562], ["O", 0.6588, 0.3528, 0.7271], ["O", 0.0072, 0.8779, 0.6471], ["Ca", 0.231, 0.5301, 0.7236], ["Ca", 0.8013, 0.0926, 0.7886], ["O", 0.0337, 0.8318, 0.8974], ["Ca", 0.6993, 0.7675, 0.6809], ["O", 0.8357, 0.8559, 0.7203], ["Ca", 0.9959, 0.0376, 0.5985], ["Ca", 0.5182, 0.7416, 0.4672], ["Ca", 0.515, 0.0221, 0.8158], ["O", 0.8075, 0.1289, 0.7244], ["Nb", 0.1396, 0.7393, 0.925], ["Ca", 0.2723, 0.2417, 0.7294], ["Nb", 0.2827, 0.7732, 0.8359], ["Ca", 0.0024, 0.4884, 0.6658], ["O", 0.556, 0.0291, 0.8776], ["O", 0.4039, 0.8721, 0.9778], ["O", 0.8534, 0.407, 0.634], ["O", 0.4067, 0.8468, 0.8103], ["O", 0.7226, 0.8586, 0.6219], ["O", 0.5743, 0.7876, 0.5259], ["Ca", 0.0681, 0.4858, 0.4757], ["O", 0.7033, 0.8205, 0.453], ["Nb", 0.0453, 0.8076, 0.5252]]}, "structure_after_r2scan": {"lattice_angstrom": [[11.355, 0.0, 0.0], [0.0, 11.355, 0.0], [0.0, 0.0, 35.665]], "sites_fractional": [["Ga", 0.9995, 0.9924, 0.395], ["In", 0.1714, 0.2322, 0.413], ["Ga", 0.007, 0.5083, 0.394], ["In", 0.2348, 0.7158, 0.4062], ["Ga", 0.5166, 0.0161, 0.3879], ["In", 0.8182, 0.2835, 0.4055], ["Ga", 0.5393, 0.5292, 0.3861], ["In", 0.7434, 0.7467, 0.404], ["P", 0.1149, 0.367, 0.3581], ["P", 0.3717, 0.1412, 0.3658], ["P", 0.1197, 0.8592, 0.3612], ["P", 0.3829, 0.6272, 0.3581], ["P", 0.6308, 0.3614, 0.3642], ["P", 0.8933, 0.1334, 0.3573], ["P", 0.6162, 0.8676, 0.3569], ["P", 0.8825, 0.636, 0.36], ["Ga", 0.0022, 0.2508, 0.3164], ["In", 0.2514, 0.0001, 0.3219], ["Ga", 0.0008, 0.7518, 0.3186], ["In", 0.2507, 0.4964, 0.3188], ["Ga", 0.4985, 0.2491, 0.3207], ["In", 0.7531, 0.0036, 0.319], ["Ga", 0.4973, 0.7505, 0.3169], ["In", 0.7522, 0.5, 0.3199], ["P", 0.1144, 0.125, 0.2786], ["P", 0.3856, 0.375, 0.2786], ["P", 0.1144, 0.625, 0.2786], ["P", 0.3856, 0.875, 0.2786], ["P", 0.6144, 0.125, 0.2786], ["P", 0.8856, 0.375, 0.2786], ["P", 0.6144, 0.625, 0.2786], ["P", 0.8856, 0.875, 0.2786], ["Ga", 0.0, 0.0, 0.2388], ["In", 0.25, 0.25, 0.2388], ["Ga", 0.0, 0.5, 0.2388], ["In", 0.25, 0.75, 0.2388], ["Ga", 0.5, 0.0, 0.2388], ["In", 0.75, 0.25, 0.2388], ["Ga", 0.5, 0.5, 0.2388], ["In", 0.75, 0.75, 0.2388], ["P", 0.1144, 0.375, 0.199], ["P", 0.3856, 0.125, 0.199], ["P", 0.1144, 0.875, 0.199], ["P", 0.3856, 0.625, 0.199], ["P", 0.6144, 0.375, 0.199], ["P", 0.8856, 0.125, 0.199], ["P", 0.6144, 0.875, 0.199], ["P", 0.8856, 0.625, 0.199], ["Ga", 0.0, 0.25, 0.1592], ["In", 0.25, 0.0, 0.1592], ["Ga", 0.0, 0.75, 0.1592], ["In", 0.25, 0.5, 0.1592], ["Ga", 0.5, 0.25, 0.1592], ["In", 0.75, 0.0, 0.1592], ["Ga", 0.5, 0.75, 0.1592], ["In", 0.75, 0.5, 0.1592], ["P", 0.1144, 0.125, 0.1194], ["P", 0.3856, 0.375, 0.1194], ["P", 0.1144, 0.625, 0.1194], ["P", 0.3856, 0.875, 0.1194], ["P", 0.6144, 0.125, 0.1194], ["P", 0.8856, 0.375, 0.1194], ["P", 0.6144, 0.625, 0.1194], ["P", 0.8856, 0.875, 0.1194], ["Ga", 0.9954, 0.0024, 0.0788], ["In", 0.2483, 0.2526, 0.0779], ["Ga", 0.0056, 0.4999, 0.0796], ["In", 0.2485, 0.7489, 0.0768], ["Ga", 0.4983, 0.0016, 0.0777], ["In", 0.7497, 0.2483, 0.079], ["Ga", 0.4957, 0.5058, 0.0788], ["In", 0.7424, 0.7583, 0.0792], ["P", 0.1218, 0.3855, 0.0359], ["P", 0.3822, 0.1274, 0.0376], ["P", 0.1114, 0.8837, 0.0389], ["P", 0.3781, 0.6149, 0.0351], ["P", 0.6163, 0.3835, 0.0403], ["P", 0.8721, 0.1169, 0.0372], ["P", 0.6155, 0.8838, 0.0367], ["P", 0.885, 0.6274, 0.0435], ["Ga", 0.9914, 0.2535, 0.0055], ["In", 0.2611, 0.9877, 0.9944], ["Ga", 0.9714, 0.7704, 0.0038], ["In", 0.2664, 0.4785, 0.984], ["Ga", 0.5, 0.261, 0.0014], ["In", 0.719, 0.0231, 0.9869], ["Ga", 0.4872, 0.7576, 0.0002], ["In", 0.7808, 0.4811, 0.0039], ["Ca", 0.9536, 0.4905, 0.9321], ["O", 0.9713, 0.1306, 0.8027], ["O", 0.1318, 0.8022, 0.8202], ["O", 0.3112, 0.1557, 0.6693], ["Nb", 0.9816, 0.2433, 0.7609], ["Ca", 0.2406, 0.9191, 0.4824], ["O", 0.28, 0.7947, 0.8895], ["O", 0.8657, 0.8645, 0.9782], ["Ca", 0.7883, 0.2445, 0.6842], ["O", 0.0778, 0.127, 0.8974], ["Ca", 0.6253, 0.0255, 0.7266], ["O", 0.0682, 0.1227, 0.7348], ["Ca", 0.738, 0.7516, 0.9434], ["O", 0.8678, 0.3788, 0.8843], ["O", 0.3921, 0.5971, 0.7486], ["O", 0.1562, 0.367, 0.9377], ["O", 0.7662, 0.1235, 0.8616], ["O", 0.8049, 0.0806, 0.9333], ["O", 0.327, 0.5956, 0.5885], ["O", 0.9135, 0.422, 0.4267], ["Ca", 0.7645, 0.7954, 0.5167], ["Nb", 0.1767, 0.2025, 0.93], ["Ca", 0.9502, 0.2175, 0.8583], ["Ca", 0.7576, 0.2824, 0.9314], ["Nb", 0.1176, 0.7752, 0.6858], ["O", 0.6289, 0.3846, 0.6663], ["O", 0.3057, 0.1088, 0.9445], ["O", 0.4543, 0.8716, 0.6041], ["O", 0.6694, 0.6571, 0.7468], ["O", 0.0781, 0.1263, 0.5452], ["O", 0.2577, 0.8058, 0.6621], ["O", 0.7656, 0.8601, 0.8796], ["O", 0.119, 0.5825, 0.424], ["O", 0.1107, 0.6133, 0.6982], ["O", 0.5349, 0.8651, 0.704], ["Ca", 0.2673, 0.7907, 0.5955], ["O", 0.4105, 0.3473, 0.7278], ["O", 0.1312, 0.3165, 0.7718], ["Ca", 0.5303, 0.518, 0.7094], ["O", 0.2973, 0.2544, 0.8803], ["Nb", 0.1909, 0.2488, 0.6451], ["O", 0.1734, 0.3412, 0.6892], ["O", 0.062, 0.1574, 0.6435], ["O", 0.8916, 0.8831, 0.798], ["O", 0.1049, 0.8716, 0.727], ["O", 0.0552, 0.6031, 0.8852], ["Ca", 0.4488, 0.8693, 0.9239], ["O", 0.5436, 0.6986, 0.9543], ["O", 0.0818, 0.6544, 0.593], ["Nb", 0.6861, 0.9958, 0.6271], ["O", 0.0418, 0.9204, 0.4931], ["Ca", 0.7856, 0.4797, 0.7628], ["O", 0.9575, 0.6772, 0.5049], ["O", 0.7335, 0.5797, 0.5938], ["O", 0.1474, 0.4066, 0.6195], ["O", 0.6375, 0.9295, 0.9408], ["O", 0.93, 0.852, 0.565], ["Ca", 0.9434, 0.7725, 0.8482], ["O", 0.5923, 0.6077, 0.6562], ["O", 0.1042, 0.0652, 0.4276], ["Nb", 0.7825, 0.7811, 0.7714], ["O", 0.1199, 0.2895, 0.4638], ["Ca", 0.557, 0.6965, 0.5966], ["O", 0.8371, 0.6015, 0.6664], ["O", 0.5958, 0.0437, 0.4313], ["O", 0.3371, 0.7904, 0.4473], ["Nb", 0.7483, 0.0012, 0.451], ["O", 0.1626, 0.8723, 0.955], ["Ca", 0.9438, 0.9954, 0.7019], ["Ca", 0.2175, 0.4851, 0.8878], ["Ca", 0.4407, 0.5128, 0.8011], ["O", 0.1126, 0.354, 0.8465], ["O", 0.2011, 0.7899, 0.5323], ["Ca", 0.0088, 0.1299, 0.4838], ["O", 0.6615, 0.0441, 0.58], ["O", 0.7527, 0.5407, 0.9495], ["O", 0.5995, 0.1723, 0.8037], ["Ca", 0.4896, 0.7731, 0.7556], ["Nb", 0.2255, 0.0972, 0.5638], ["O", 0.7615, 0.9904, 0.5008], ["Ca", 0.9868, 0.9862, 0.9403], ["Nb", 0.2399, 0.2591, 0.8296], ["O", 0.8665, 0.9266, 0.4181], ["O", 0.6037, 0.1828, 0.9694], ["O", 0.8904, 0.3501, 0.9775], ["O", 0.3051, 0.5944, 0.8389], ["Nb", 0.731, 0.5016, 0.64], ["O", 0.2776, 0.2195, 0.5953], ["O", 0.1869, 0.9772, 0.5957], ["O", 0.4171, 0.3671, 0.9685], ["Nb", 0.5236, 0.2625, 0.7636], ["Ca", 0.5555, 0.501, 0.9399], ["Ca", 0.6896, 0.3142, 0.8425], ["O", 0.3313, 0.0359, 0.528], ["O", 0.9132, 0.3538, 0.7243], ["Ca", 0.9593, 0.4829, 0.8383], ["Ca", 0.4083, 0.9413, 0.6619], ["Ca", 0.4924, 0.2477, 0.6733], ["O", 0.4372, 0.1138, 0.7548], ["O", 0.5937, 0.3496, 0.8979], ["Ca", 0.4695, 0.2076, 0.9163], ["O", 0.8505, 0.6428, 0.8005], ["O", 0.6014, 0.4084, 0.7843], ["Ca", 0.5119, 0.9518, 0.5502], ["Ca", 0.0825, 0.9715, 0.7849], ["O", 0.6057, 0.6201, 0.4209], ["O", 0.827, 0.1535, 0.4478], ["O", 0.8742, 0.3427, 0.8004], ["O", 0.0216, 0.6703, 0.9638], ["Nb", 0.7017, 0.0015, 0.8943], ["O", 0.0832, 0.1555, 0.9729], ["Nb", 0.1812, 0.5263, 0.5826], ["O", 0.1543, 0.4805, 0.5347], ["O", 0.8281, 0.0568, 0.6454], ["Ca", 0.8937, 0.7178, 0.6131], ["O", 0.2452, 0.602, 0.9391], ["O", 0.6543, 0.8888, 0.781], ["O", 0.3695, 0.326, 0.8054], ["O", 0.2416, 0.1045, 0.8135], ["O", 0.5815, 0.0714, 0.6614], ["O", 0.6238, 0.2368, 0.7245], ["O", 0.0017, 0.8414, 0.6541], ["Ca", 0.2356, 0.4826, 0.7313], ["Ca", 0.7841, 0.0576, 0.7983], ["O", 0.0187, 0.8321, 0.9011], ["Ca", 0.6922, 0.7477, 0.6859], ["O", 0.8295, 0.833, 0.7249], ["Ca", 0.9876, 0.0118, 0.6044], ["Ca", 0.5178, 0.7325, 0.4691], ["Ca", 0.4567, 0.0325, 0.8168], ["O", 0.8253, 0.1126, 0.7361], ["Nb", 0.1272, 0.7377, 0.9273], ["Ca", 0.2573, 0.1939, 0.7323], ["Nb", 0.2747, 0.7571, 0.839], ["Ca", 0.0012, 0.4583, 0.6717], ["O", 0.5381, 0.0261, 0.88], ["O", 0.3946, 0.8752, 0.9816], ["O", 0.8477, 0.3813, 0.6402], ["O", 0.3934, 0.8356, 0.8129], ["O", 0.7147, 0.8328, 0.6268], ["O", 0.5752, 0.7762, 0.5293], ["Ca", 0.0635, 0.4793, 0.4786], ["O", 0.6985, 0.8212, 0.4548], ["Nb", 0.0379, 0.7979, 0.5275]]}, "definitions": "The barrier for holes is the channel's valence edge less the insulator's, and that for electrons is the insulator's conduction edge less the channel's. By our own rule, the glass's valence edge passes over one filled level for every 20 anions, which in oxides usually puts it 0.2 to 0.7 eV under the highest, and with nitrogen can put it further. Its conduction edge passes over up to as many empty levels that are spread over fewer than ten atoms.", "run_times": ["r²SCAN and HSE06 on the channel's crystal in our DFT code (8 atoms): 85 s on 16 vCPUs (Intel Xeon).", "melt, quench and vibrations of the glass with PET-MAD, 6 runs (98 atoms): 1,419 to 2,240 s each on 4 vCPUs (AMD EPYC).", "r²SCAN relaxation of the glass in our DFT code, 6 runs (98 atoms): 132 to 799 s each on 16 vCPUs (AMD EPYC, Intel Xeon).", "levels of the glass in our DFT code, once with HSE06 and twice with dielectric-dependent PBE0, 6 runs (98 atoms): 258 to 812 s each on 16 vCPUs (AMD EPYC, Intel Xeon).", "melt and quench of the insulator on the channel with PET-MAD, 10 runs (232 atoms): 438 to 1,785 s each on 16 vCPUs (AMD EPYC, Intel Xeon).", "r²SCAN relaxation of the stack in our DFT code, 10 runs (232 atoms): 177 to 424 s each on 16 vCPUs (AMD EPYC, Intel Xeon)."]}